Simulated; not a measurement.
{"formula": "SrMg2As2", "space_group": "P-3m1", "property": "point defect", "of": {"defect": "interstitial Sr"}, "method": {"name": "HSE06 supercell at one k-point, with the atoms held where r²SCAN+rVV10 left them after a search in PBEsol, and corrected for its size", "program": "VASP 6.6.1, with our DFT code for the band gap and the permittivities, and pydefect 0.10.1 for the correction"}, "notes": ["Charges from +2 to 0 were calculated, in a supercell of 50 atoms whose images lie 10.6 Å apart. There, at one mean-value k-point, away from Γ, VASP relaxed seven defect structures with PBEsol, and then, with r²SCAN+rVV10, the best at each charge that the defect held. A relaxation stops, often at its first step in the second functional, once it is predicted to gain under 4 meV more in the first or 8 meV in the second, and that gain is counted. One that runs out of steps may have up to 50 meV left. The size correction (after Kumagai and Oba) uses a static permittivity of 12.4 to 14.2 by axis.", "Only its likeliest places were calculated, so a lower one may have been missed. Only the nearest neighbours are listed, so longer bonds may be left out.", "A shallow level's depth isn't the hybrid's own, since the model takes its mass and permittivity from the study in r²SCAN.", "The remaining notes are on the crystal's structure and ground state.", "The gap in r²SCAN+rVV10 is typically 20 to 30% too narrow, by our tests."], "caution": "Some of these results are doubtful; see the notes after them.", "values": {"host_band_gap_eV": 1.95, "stable_charges": [2, 1, 0], "further_charges_may_be_stable": true, "transition_levels": [{"charges": "+2/+1", "above_valence_band_eV": 1.83, "below_conduction_band_eV": 0.12, "kind": "shallow donor"}, {"charges": "+1/0", "above_valence_band_eV": 1.92, "below_conduction_band_eV": 0.03, "kind": "shallow donor"}]}, "structure": {"cell": {"a": 4.401, "c": 7.385}, "sites": [["Sr", "1a", 0, 0, 0], ["Mg", "2d", "1/3", "2/3", 0.3715], ["As", "2d", "1/3", "2/3", 0.738]], "relaxed_in": "r²SCAN+rVV10", "starting_structure": "a calculated one from the Materials Project"}, "ground_state": {"method": "r²SCAN+rVV10", "program": "our DFT code", "energy_above_hull_meV_per_atom": 0, "magnetic_order": "none"}, "notes_on_the_results": {"notes": ["VASP then ran HSE06 on two of the defect's structures and on the perfect cell, with the atoms held. Those are the states that were stable in r²SCAN or might become so, and the hybrid hasn't tested any other charge. The valence-band top is the perfect cell's highest level, moved by r²SCAN's step from its k-point to the true top, and the gap of 2.0 eV is HSE06's by our DFT code.", "As the Fermi level rises through the gap, the defect's charge goes from +2 to +1, then 0. (+2/+1) is shallow: no deeper state of its electron was found, and a hydrogen-like model with a calculated band mass of 0.38 free-electron masses binds it by roughly 0.12 eV. (+1/0) is shallow: no deeper state of its electron was found, and a hydrogen-like model with a calculated band mass of 0.38 free-electron masses binds it by roughly 0.03 eV. No negative state was found to be stable in the gap.", "Counting from the valence-band top, the study from r²SCAN+rVV10's energies, in the same gap, has (+2/+1) shallow, about 0.12 eV from the conduction-band bottom by a hydrogen-like model; (+1/0) shallow, about 0.03 eV from the conduction-band bottom by a hydrogen-like model.", "At a charge of +2, it has 6 Mg at 2.99 Å, 6 As at 3.05 Å and 2 Sr at 3.77 Å.", "In HSE06 some of the charge is in a band at a charge of +1, so that state is left out.", "No run was made at a negative charge, since the search stops where PBEsol shows no level of the defect's own for more electrons, so such a state isn't ruled out.", "These further numbers aren't settled. A state at a charge of +1 isn't counted, since some of the charge is in a band. If it is counted, then by HSE06's own states, at +2 and +1, (+2/+1) lies 0.49 eV below the conduction-band bottom. The energy of so spread an electron depends on the cell. At its one k-point, the perfect crystal's lowest empty level lies 0.13 eV above the conduction-band bottom, and the electron gains up to 0.11 eV by exchange with itself."], "on_the_method": {"known_error": "This sort of defect wasn't checked systematically, but donors' levels deeper than 0.1 eV were 0.3 eV from measured ones on average, and anion vacancies' 0.5 eV."}}, "run_times": {"this_property": ["Our DFT code, r²SCAN single point, 2 runs (5 atoms): 6 s (75 k-points) and 7 s (375 k-points) on 4 vCPUs (AMD EPYC).", "Our DFT code, r²SCAN single point with band energies, 2 runs (5 atoms, 75 k-points): 7 s (bands at 25 k-points) and 9 s (bands at 69 k-points) on 4 vCPUs (AMD EPYC).", "Our DFT code, HSE06 single point with band energies (5 atoms, 75 k-points, bands at 4 k-points): 20 s on 16 vCPUs (AMD EPYC).", "Our DFT code, r²SCAN single point with band energies (5 atoms, 196 k-points, bands at 4 k-points): 6 s on 4 vCPUs (AMD EPYC).", "Our DFT code, r²SCAN DFPT Γ-point phonons, permittivity and Born charges with their ground state (5 atoms, 144 k-points, 320-point k-mesh for the density and further k-points of its own for the field's response): 20 s on 16 vCPUs (AMD EPYC).", "pydefect, finite-size charge corrections, 9 runs: 2 to 3 s each on 4 vCPUs, summing to 21 s.", "Its runs, timed or not, include those on the perfect crystal, and the semilocal search for the defect's structures."]}}